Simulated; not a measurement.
{"subject": "A step of wet etching: the Cd–S bond of Cd(OH)(H₂O)₂–SH, attacked in water by HCl, with 3 further water molecules", "context": "The cluster is a free molecule that stands for one site of CdS, with no lattice to hold it. A metal starts with at most four neighbours here, fewer than it has in many solids, and so may react far more easily than its film. Its levels include its uptake of water, which is taken to be fast, so they aren't like for like with a nonmetal's. It can take up only the case's own few waters, which it shares with any second metal, so it may still have too few. The etchant is met in hydrochloric acid and the SC-2 clean. Clusters and etchants are crossed systematically, so this needn't be a workable etch, and one step's rate isn't a film's etch rate.", "cluster_smiles": "[OH][Cd:1](<-[OH2])(<-[OH2])[SH:2]", "etchant_smiles": "[ClH:3]", "numbered_atoms": "1 is the centre, 2 leaves it, and 3 or an atom like it attacks. Protons on N, O, S and halogens are free to move, so the names are of the starting forms.", "total_charge": 0, "method": {"search": "A learned potential (OrbMol-v2), with a correction for the solvent that we fitted to DFT, searched at random for the complexes, intermediates and saddles, with protons passing directly or by way of the other molecules. It kept only paths on which the named etchant breaks the named bond, though a water may bind the centre too, and which leave the cluster's other bonds whole. So an attack by another of the molecules, on another bond or on a capping group may be faster. Most of that search ran on a quicker network that we taught to copy the potential, which then refined the lowest. A second search tried more of the waters on each metal, and other ways of sharing them and their protons, at the minima and saddles of the likelier paths, and a third did so again at those that then seemed to decide the barrier. DFT converged those that seemed clearly lower, and ωB97M-V chose among them. B3LYP-D4 binds each of a metal's ligands about 10 kJ/mol more weakly than ωB97M-V. That, and its liking for H₃O⁺, were then allowed for in choosing those forms, the paths and the side wells. All structures are closed shells, so no path by way of radicals, or of the solid's own electrons and holes, was searched.", "structures_and_vibrations": "B3LYP-D4 in PySCF, in a C-PCM continuum of water with SMD's radii (but at least 2 Å for metals), then converged the lowest candidates, followed each saddle downhill to both its ends by relaxations in short steps, and gave the vibrations, by differences of its forces. Its basis is def2-SVP on H to F, and def2-TZVP on heavier atoms without the main groups' f functions, with diffuse functions on N, chalcogens and halogens. Every structure, vibration and energy here is from DFT or beyond. ", "energies": "Final energies are single points by PySCF, in the def2-TZVPD basis with density fitting, in SMD's continuum of water at 25 °C, with SMD18's radii for Br and I and at least 2 Å for each metal. Elements past Kr have def2's scalar-relativistic core potentials, and there is no other relativity, no spin–orbit coupling and no counterpoise correction. The second continuum is C-PCM, with 1.2 times the van der Waals radii (1.32 Å for H, and at least 2.4 Å for metals) and no surface tensions. The values in a vacuum are on the same structures. There most ions with two or more negative charges don't bind their last electrons, which only the basis holds in. CCSD(T) is a composite estimate of its basis limit in a vacuum, with ωB97M-V's solvation energy added: Hartree–Fock in quadruple zeta, MP2's correlation extrapolated from triple and quadruple zeta (both by PySCF), and Psi4's DLPNO-CCSD(T) less its local MP2 in triple zeta, with its normal cut-offs, but for a tight one on pairs and looser ones on triples. The bases are jun-cc-pV(n+d)Z for H, B to F and Al to Cl, cc-pwCVnZ for the d block, and aug-cc-pwCVnZ less its highest diffuse shell for the heavier p block, with core potentials from Cu on. The d block's outer cores and the heavier p block's d shells are correlated, and other cores are frozen. On 14 small reactions of ours, the local approximation was 0.014 eV (0.6% of their mean size) from canonical CCSD(T) on average, and at most 0.04 eV (3%), and bound every complex a little too weakly.", "charges_and_bond_orders": "Charges, Wiberg's bond orders (both in intrinsic atomic orbitals) and frontier levels are ωB97M-V's in SMD. Atoms are numbered by their lines in that point's own structure, and angles are in degrees.", "free_energies": "A free energy adds to each method's energy the zero-point and thermal terms of a rigid rotor and harmonic oscillator, with Grimme's free-rotor entropy for soft modes, at 1 mol/L. Each state is the lowest arrangement that was found for it, with no symmetry number or entropy of conformers, so values are for one bond. Changes of conformer and of hydrogen bonds, the moves of protons away from an intermediate's centre or within the reactants' and products' complexes, and a metal's uptake of water are all taken to be fast.", "barriers_and_rates": "The barrier is the largest rise in free energy along the path, from the separate reactants, their complex, or any intermediate that is reached before that rise's top. B3LYP-D4, with estimated thermal terms, judges which minima off the path are so reached. But where such a minimum seemed deep enough to raise the barrier, and its way in lay within about 30 kJ/mol of that top, ωB97M-V at 25 °C settles it for all methods. Every method's barrier is along the path that is lowest by ωB97M-V, which needn't be its own lowest. Rates are Eyring's, with no tunnelling or recrossing. The continuum is that of pure water at 25 °C at every temperature, which is a rough stand-in for a hot or concentrated bath, and its own entropy is counted in the energy. Bringing molecules together costs a gas's entropy here, so a barrier from the separate reactants probably grows too fast with temperature, by roughly 15 kJ/mol in 100 K, and these rates give no reliable activation energy."}, "known_errors": "These calculations missed their check against measurements, in every method. On 31 measured rates of molecules in water, ωB97M-V's barriers are 13 kJ/mol (17%) off on average, which is over a hundredfold in rate. It orders 49 of 53 clearly different pairs of molecules' rates rightly, but its differences are about as far off as the measured ones are large. Against 19 etch rates of Si, Ge and their compounds, each taken as one site's barrier, it's 27 kJ/mol (30%) off, and orders only 16 of 21 clear pairs rightly, so it doesn't predict selectivities. Its 22 activation energies are 30 kJ/mol (51%) too low on average. No molecule tested an oxidation, fluoride's attack on Si, or any bond of Si or Ge but Si–O, and nothing tested HfO₂, ZrO₂, a low-k film or any III–V compound but AlN. For metals, ωB97M-V's barriers are 15 kJ/mol (29%) too low on average for eight exchanges on dissolved Al and Ga. Against nine etch rates of metals' oxides they are 44 (54%) too low, and order only 8 of 14 clear pairs rightly. In our own tests, three new searches in place of the one, with an earlier and less thorough way of following them up, moved 102 barriers by 4 kJ/mol (6%) on average, 13 of them by over 10, and by at most 26. Converging and vibrating the structures again in a triple-zeta basis on every atom moved 21 smaller cases' barriers by 1.2 kJ/mol (1.4%) on average, and by at most 4. The forces leave out the grid's response. Adding it, on a finer grid, moved 34 structures' free energies by 0.3 kJ/mol on average (0.4% of a typical barrier), and by at most 3.", "separate_reactants": {"about": "The zero of every level is the cluster alone at 1 mol/L, and the etchant together with its waters at 1 mol/L, each in the continuum. That leaves out the coming together of Cl⁻ and H₃O⁺ from a dilute bath, whose free energy is +22 kJ/mol by ωB97M-V at 1 mol/L, from three waters round each. Its metal has taken up no more water there, so the other levels include any that it then binds.", "cluster": {"centre": "Cd2", "centre's_charge": 1.44, "centre's_neighbours": [{"atoms": "Cd2–S5", "group": "SH, which leaves", "length_ang": 2.434, "bond_order": 0.43, "charge": -0.8, "hydrogen_bonds_accepted": 0}, {"atoms": "Cd2–O1", "group": "OH", "length_ang": 2.106, "bond_order": 0.26, "charge": -1.19, "hydrogen_bonds_accepted": 0, "angle_from_the_leaving_atom": 153}, {"atoms": "Cd2–O3", "group": "OH₂", "length_ang": 2.428, "bond_order": 0.06, "charge": -0.82, "hydrogen_bonds_accepted": 0, "angle_from_the_leaving_atom": 102}, {"atoms": "Cd2–O4", "group": "OH₂", "length_ang": 2.427, "bond_order": 0.06, "charge": -0.82, "hydrogen_bonds_accepted": 0, "angle_from_the_leaving_atom": 107}], "highest_filled_eV": -8.854, "lowest_empty_eV": 0.492, "imaginary_modes_counted_as_real_per_cm": ["48i", "17i"]}, "etchant_with_its_waters": {"molecules": "Cl⁻ + H₃O⁺ + 2 H₂O", "highest_filled_eV": -9.665}}, "mechanism": "binding first: the metal takes a new group, beside its waters or in place of one, and the bond breaks afterwards", "lowest_path_found": [{"point": "the reactants' complex", "molecules": "CdH₉SO₄⁺ + Cl⁻ + 2 H₂O", "free_energy_at_25_C_kJ_per_mol": {"ωB97M-V": -74.8, "PBE0-D3(BJ)": -68.3, "r²SCAN-D4": -68.6, "LC-ωPBE-D3(BJ)": -68.0, "ωB97M-V in C-PCM": -90.6}, "energy_without_thermal_terms_by_ωB97M-V_kJ_per_mol": -149.1, "centre": "Cd2", "centre's_charge": 1.48, "centre's_neighbours": [{"atoms": "Cd2–S5", "group": "SH, which leaves", "length_ang": 2.459, "bond_order": 0.42, "charge": -0.81, "hydrogen_bonds_accepted": 0}, {"atoms": "Cd2–O1", "group": "OH₂", "length_ang": 2.328, "bond_order": 0.1, "charge": -0.83, "hydrogen_bonds_accepted": 0, "angle_from_the_leaving_atom": 128}, {"atoms": "Cd2–O3", "group": "OH₂", "length_ang": 2.418, "bond_order": 0.08, "charge": -0.83, "hydrogen_bonds_accepted": 0, "angle_from_the_leaving_atom": 104}, {"atoms": "Cd2–O4", "group": "OH₂", "length_ang": 2.433, "bond_order": 0.07, "charge": -0.82, "hydrogen_bonds_accepted": 0, "angle_from_the_leaving_atom": 100}, {"atoms": "Cd2–O8", "group": "OH₂", "length_ang": 2.323, "bond_order": 0.11, "charge": -0.83, "hydrogen_bonds_accepted": 0, "angle_from_the_leaving_atom": 130}]}, {"point": "saddle 1", "what": "Between the two ends of its descents, Cd2–Cl6 forms.", "unstable_mode_per_cm": "64i", "that_mode_mostly_changes": ["Cd2–Cl6"], "free_energy_at_25_C_kJ_per_mol": {"ωB97M-V": -69.9, "PBE0-D3(BJ)": -59.7, "r²SCAN-D4": -61.9, "LC-ωPBE-D3(BJ)": -62.3, "ωB97M-V in C-PCM": -88.1}, "energy_without_thermal_terms_by_ωB97M-V_kJ_per_mol": -138.4, "centre": "Cd2", "centre's_charge": 1.47, "centre's_neighbours": [{"atoms": "Cd2–S5", "group": "SH, which leaves", "length_ang": 2.488, "bond_order": 0.37, "charge": -0.77, "hydrogen_bonds_accepted": 1}, {"atoms": "Cd2–O3", "group": "OH₂", "length_ang": 2.397, "bond_order": 0.09, "charge": -0.83, "hydrogen_bonds_accepted": 0, "angle_from_the_leaving_atom": 109}, {"atoms": "Cd2–O4", "group": "OH₂", "length_ang": 2.392, "bond_order": 0.09, "charge": -0.83, "hydrogen_bonds_accepted": 0, "angle_from_the_leaving_atom": 107}, {"atoms": "Cd2–Cl6", "group": "Cl", "length_ang": 3.025, "bond_order": 0.07, "charge": -0.81, "hydrogen_bonds_accepted": 3, "angle_from_the_leaving_atom": 178}, {"atoms": "Cd2–O8", "group": "OH₂", "length_ang": 2.4, "bond_order": 0.08, "charge": -0.81, "hydrogen_bonds_accepted": 0, "angle_from_the_leaving_atom": 110}, {"atoms": "Cd2–O9", "group": "OH₂", "length_ang": 2.402, "bond_order": 0.08, "charge": -0.81, "hydrogen_bonds_accepted": 0, "angle_from_the_leaving_atom": 108}]}, {"point": "intermediate 1", "what": "an intermediate with the bond whole, and a new group other than water on the metal", "molecules": "CdH₅SO₂Cl + 4 H₂O", "free_energy_at_25_C_kJ_per_mol": {"ωB97M-V": -89.8, "PBE0-D3(BJ)": -89.7, "r²SCAN-D4": -84.2, "LC-ωPBE-D3(BJ)": -85.4, "ωB97M-V in C-PCM": -101.4}, "energy_without_thermal_terms_by_ωB97M-V_kJ_per_mol": -166.8, "centre": "Cd2", "centre's_charge": 1.43, "centre's_neighbours": [{"atoms": "Cd2–S5", "group": "SH, which leaves", "length_ang": 2.471, "bond_order": 0.39, "charge": -0.76, "hydrogen_bonds_accepted": 1}, {"atoms": "Cd2–O3", "group": "OH₂", "length_ang": 2.34, "bond_order": 0.09, "charge": -0.85, "hydrogen_bonds_accepted": 0, "angle_from_the_leaving_atom": 104}, {"atoms": "Cd2–O4", "group": "OH₂", "length_ang": 2.353, "bond_order": 0.09, "charge": -0.85, "hydrogen_bonds_accepted": 0, "angle_from_the_leaving_atom": 107}, {"atoms": "Cd2–Cl6", "group": "Cl", "length_ang": 2.475, "bond_order": 0.25, "charge": -0.77, "hydrogen_bonds_accepted": 1, "angle_from_the_leaving_atom": 140}]}, {"point": "saddle 2", "what": "Between the two ends of its descents, Cd2–S5 breaks.", "unstable_mode_per_cm": "60i", "that_mode_mostly_changes": ["Cd2–S5"], "free_energy_at_25_C_kJ_per_mol": {"ωB97M-V": -31.7, "PBE0-D3(BJ)": -22.3, "r²SCAN-D4": -25.9, "LC-ωPBE-D3(BJ)": -24.8, "ωB97M-V in C-PCM": -47.3}, "energy_without_thermal_terms_by_ωB97M-V_kJ_per_mol": -105.9, "centre": "Cd2", "centre's_charge": 1.53, "centre's_neighbours": [{"atoms": "Cd2–S5", "group": "SH, which leaves", "length_ang": 3.497, "bond_order": 0.04, "charge": -0.81, "hydrogen_bonds_accepted": 2}, {"atoms": "Cd2–O1", "group": "OH₂", "length_ang": 2.337, "bond_order": 0.11, "charge": -0.83, "hydrogen_bonds_accepted": 0, "angle_from_the_leaving_atom": 60}, {"atoms": "Cd2–O3", "group": "OH₂", "length_ang": 2.37, "bond_order": 0.1, "charge": -0.82, "hydrogen_bonds_accepted": 0, "angle_from_the_leaving_atom": 81}, {"atoms": "Cd2–O4", "group": "OH₂", "length_ang": 2.322, "bond_order": 0.12, "charge": -0.84, "hydrogen_bonds_accepted": 0, "angle_from_the_leaving_atom": 83}, {"atoms": "Cd2–Cl6", "group": "Cl", "length_ang": 2.481, "bond_order": 0.26, "charge": -0.83, "hydrogen_bonds_accepted": 0, "angle_from_the_leaving_atom": 168}, {"atoms": "Cd2–O9", "group": "OH₂", "length_ang": 2.361, "bond_order": 0.1, "charge": -0.82, "hydrogen_bonds_accepted": 0, "angle_from_the_leaving_atom": 80}]}, {"point": "the products' complex", "molecules": "CdH₈O₄Cl⁺ + HS⁻ + 2 H₂O", "free_energy_at_25_C_kJ_per_mol": {"ωB97M-V": -35.5, "PBE0-D3(BJ)": -29.9, "r²SCAN-D4": -31.0, "LC-ωPBE-D3(BJ)": -29.9, "ωB97M-V in C-PCM": -50.1}, "energy_without_thermal_terms_by_ωB97M-V_kJ_per_mol": -112.3, "centre": "Cd2", "centre's_charge": 1.53, "centre's_neighbours": [{"atoms": "Cd2–S5", "group": "SH, which leaves", "length_ang": 4.266, "bond_order": 0, "charge": -0.79, "hydrogen_bonds_accepted": 3}, {"atoms": "Cd2–O1", "group": "OH₂", "length_ang": 2.316, "bond_order": 0.11, "charge": -0.83, "hydrogen_bonds_accepted": 0}, {"atoms": "Cd2–O3", "group": "OH₂", "length_ang": 2.378, "bond_order": 0.09, "charge": -0.83, "hydrogen_bonds_accepted": 0}, {"atoms": "Cd2–O4", "group": "OH₂", "length_ang": 2.381, "bond_order": 0.1, "charge": -0.82, "hydrogen_bonds_accepted": 0}, {"atoms": "Cd2–Cl6", "group": "Cl", "length_ang": 2.447, "bond_order": 0.3, "charge": -0.8, "hydrogen_bonds_accepted": 0}, {"atoms": "Cd2–O8", "group": "OH₂", "length_ang": 2.298, "bond_order": 0.12, "charge": -0.83, "hydrogen_bonds_accepted": 0}]}], "barrier": {"at_25_C_kJ_per_mol": {"ωB97M-V": 58.1, "PBE0-D3(BJ)": 67.4, "r²SCAN-D4": 58.3, "LC-ωPBE-D3(BJ)": 60.6, "ωB97M-V in C-PCM": 54.1}, "range_over_the_methods_kJ_per_mol": 13.3, "that_range_as_percent_of_ωB97M-V's_barrier": 23, "by_ωB97M-V_it_runs": "from intermediate 1 to saddle 2", "its_parts_by_ωB97M-V_kJ_per_mol": {"energy_in_a_vacuum": 125.2, "the_continuum": -64.3, "zero_point_energy": -3.7, "thermal_enthalpy": -0.7, "minus_T_times_entropy": 1.7}, "the_same_rise_by_the_structures'_B3LYP-D4_kJ_per_mol": 66.8}, "rates": [{"celsius": 25, "barrier_by_ωB97M-V_kJ_per_mol": 58.1, "log10_of_the_rate_per_second_with_1_mol_per_L_of_etchant_with_its_parts_together": {"ωB97M-V": 2.6, "PBE0-D3(BJ)": 1.0, "r²SCAN-D4": 2.6, "LC-ωPBE-D3(BJ)": 2.2, "ωB97M-V in C-PCM": 3.3}}, {"celsius": 80, "barrier_by_ωB97M-V_kJ_per_mol": 58.4, "log10_of_the_rate_per_second_with_1_mol_per_L_of_etchant_with_its_parts_together": {"ωB97M-V": 4.2, "PBE0-D3(BJ)": 2.9, "r²SCAN-D4": 4.2, "LC-ωPBE-D3(BJ)": 3.9, "ωB97M-V in C-PCM": 4.8}}], "net_reaction": {"about": "That bond's reaction with the neutral reagent, between separate molecules in the continuum with no explicit water, each at 1 mol/L but for water, which is pure. Against eight measured equilibria, ωB97M-V's net reactions are 28 kJ/mol (109%) too favourable for the four in which HF replaces a borate's OH, and 6 (47%) off on average for the rest.", "smiles": "Cl + [OH][Cd](<-[OH2])(<-[OH2])[SH] >> S + [OH][Cd](<-[OH2])(<-[OH2])[Cl]", "free_energy_at_25_C_kJ_per_mol": {"ωB97M-V": -46.6, "PBE0-D3(BJ)": -42.0, "r²SCAN-D4": -43.5, "LC-ωPBE-D3(BJ)": -46.0, "CCSD(T)": -45.4, "ωB97M-V in C-PCM": -44.9}, "energy_without_thermal_terms_by_ωB97M-V_kJ_per_mol": -48.2}, "other_saddles_or_held_points": {"about": "These are the structures' own B3LYP-D4 energies, with no thermal terms, above the reactants' complex. None is on the paths above.", "list": [{"between": ["the products' complex", "an intermediate with the bond whole, and a new group other than water on the metal"], "is_a_saddle": true, "energy_kJ_per_mol": 70.4, "changing_bonds_ang": ["Cd–S 3.71"]}, {"between": ["intermediate 1", "an intermediate with the bond whole, and a new group other than water on the metal"], "is_a_saddle": true, "energy_kJ_per_mol": 70.7, "changing_bonds_ang": ["O–H 1.32", "O–H 1.03", "S–H 1.57", "O–H 1.54"]}]}, "starts_in_the_search": 11220, "series": ["Cd(OH)(H₂O)₂ bound to a chalcogen, in which what changes is the group that leaves", "Cd(OH)(H₂O)₂–SH with each etchant"], "structures_ang": {"the separate cluster": ["O -1.230 -1.822 -0.139", "Cd -0.392 0.016 0.456", "O -0.265 1.089 -1.719", "O 1.861 -0.698 -0.098", "S -0.197 1.925 1.953", "H -2.019 -1.991 0.397", "H -0.270 0.427 -2.430", "H -1.048 1.638 -1.887", "H 1.962 -1.656 0.026", "H 2.520 -0.301 0.495", "H -0.922 1.372 2.946"], "the reactants' complex": ["O -0.066 1.082 1.607", "Cd -0.089 -1.192 1.110", "O 2.262 -0.737 0.777", "O -2.479 -0.766 0.947", "S -0.118 -3.091 2.673", "Cl -2.651 0.670 -1.831", "O 1.869 0.672 -1.538", "O -0.163 -1.163 -1.211", "O -0.201 2.299 -0.808", "H -0.857 1.323 2.114", "H 2.308 -0.218 -0.061", "H 2.748 -1.557 0.600", "H -2.641 -0.294 0.094", "H -2.978 -1.596 0.873", "H 1.219 -3.266 2.655", "H -1.018 1.898 -1.197", "H 1.236 1.412 -1.376", "H 2.416 0.927 -2.296", "H -0.962 -0.659 -1.499", "H 0.597 -0.610 -1.508", "H -0.125 1.605 0.765", "H -0.307 3.260 -0.890"], "saddle 1": ["O 1.342 2.260 -2.291", "Cd -0.791 -0.671 -0.171", "O -0.293 1.138 1.319", "O 1.553 -1.123 -0.021", "S -1.202 0.240 -2.450", "Cl -0.320 -1.849 2.575", "O 2.165 1.534 0.181", "O -2.868 -0.817 1.021", "O -1.041 -3.059 -0.250", "H 0.541 1.686 -2.372", "H -0.172 0.614 2.132", "H 0.617 1.410 1.048", "H 1.584 -1.511 0.872", "H 1.949 -0.222 0.075", "H -2.131 1.127 -2.040", "H -2.500 -1.149 1.864", "H 2.971 1.985 0.475", "H 1.947 1.890 -0.720", "H -3.224 0.063 1.228", "H 1.004 3.167 -2.354", "H -0.354 -3.475 -0.796", "H -0.777 -3.237 0.675"], "intermediate 1": ["O -1.569 -0.502 -2.663", "Cd -0.734 -1.572 0.774", "O -1.755 0.371 -0.035", "O 1.431 -1.092 -0.013", "S -0.697 -1.267 3.226", "Cl -1.410 -3.236 -0.929", "O 0.305 2.149 0.198", "O 0.958 0.617 -2.089", "O 1.680 0.723 2.114", "H -1.589 -1.444 -2.395", "H -1.835 0.235 -1.006", "H -1.087 1.095 0.068", "H 1.780 -0.472 0.663", "H 1.323 -0.535 -0.829", "H 0.189 3.091 0.392", "H 0.092 -2.335 3.464", "H -2.159 -0.429 -3.428", "H 0.840 1.776 0.938", "H 0.091 0.283 -2.403", "H 0.734 1.308 -1.431", "H 2.372 1.025 2.723", "H 1.039 0.213 2.660"], "saddle 2": ["O 0.768 1.982 -1.856", "Cd -0.192 1.467 0.212", "O -2.285 1.261 -0.880", "O -0.988 -0.288 1.507", "S 0.622 -1.089 -2.032", "Cl -0.573 3.598 1.423", "O 1.415 -1.543 2.098", "O -2.172 -1.454 -0.674", "O 1.965 0.908 0.994", "H 0.905 1.021 -2.106", "H -2.450 0.289 -0.933", "H -2.235 1.567 -1.800", "H -0.212 -0.828 1.781", "H -1.504 -0.857 0.891", "H 1.432 -1.410 -1.004", "H 2.590 0.835 0.256", "H 1.632 -2.332 1.576", "H 1.656 2.364 -1.762", "H -2.681 -2.240 -0.921", "H -1.297 -1.507 -1.158", "H 1.694 -1.747 3.005", "H 1.910 0.002 1.385"], "the products' complex": ["O 0.353 -1.726 -0.886", "Cd -1.355 -1.174 0.576", "O -2.457 -0.219 -1.302", "O 0.047 -1.500 2.473", "S 2.266 0.690 1.847", "Cl -3.055 -2.844 1.131", "O 1.684 0.617 -1.255", "O -0.835 1.014 1.049", "O -0.719 1.848 -1.585", "H 0.969 -2.363 -0.492", "H -2.478 -0.838 -2.048", "H -1.895 0.539 -1.595", "H 0.472 -2.373 2.471", "H 0.792 -0.840 2.429", "H 2.124 1.849 2.518", "H -0.744 2.717 -2.011", "H 1.963 0.816 -0.320", "H 2.489 0.666 -1.793", "H 0.125 1.007 1.310", "H -0.857 1.504 0.193", "H 0.896 -0.916 -1.076", "H 0.213 1.526 -1.634"]}, "run_times": ["search by a learned potential (OrbMol-v2) plus a model of solvation, 7 runs (11 to 22 atoms): 93 to 2,275 s each on 16 vCPUs (AMD EPYC, Intel Xeon).", "convergence of saddles, with the descents to their ends, by B3LYP-D4 in C-PCM water, in PySCF, 5 runs (22 atoms): 447 to 906 s each on 8 vCPUs (AMD EPYC).", "relaxation of the lowest candidates by B3LYP-D4 in C-PCM water, in PySCF, 3 runs (22 atoms): 286 to 554 s each on 8 vCPUs (AMD EPYC).", "vibrations by B3LYP-D4 in C-PCM water, in PySCF, 6 runs (22 atoms): 425 to 737 s each on 16 vCPUs (AMD EPYC, Intel Xeon).", "def2-TZVPD single points in PySCF, in four functionals in SMD water, and in ωB97M-V also in C-PCM and a vacuum, 13 runs (2 to 22 atoms): 9 to 681 s each on 4 vCPUs (AMD EPYC, Intel Xeon).", "relaxation of the lowest candidates by B3LYP-D4 in C-PCM water, in PySCF, 5 runs (2 to 11 atoms): 16 to 324 s each on 4 vCPUs (AMD EPYC, Intel Xeon).", "vibrations by B3LYP-D4 in C-PCM water, in PySCF, 5 runs (2 to 11 atoms): 7 to 230 s each on 4 vCPUs (AMD EPYC, Intel Xeon).", "search by a learned potential (OrbMol-v2) plus a model of solvation, 3 runs (2 to 10 atoms): 9 to 265 s each on 4 vCPUs (AMD EPYC)."]}